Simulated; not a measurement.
{"formula": "Ce3MnGaS7", "space_group": "P6_3", "property": "electric field gradients and quadrupole couplings", "method": {"name": "r²SCAN", "program": "dft", "known_error": "In our tests on 74 crystals, none a known magnet or with a U, 83 quadrupole couplings lay typically 10% from the measured ones, but small ones can be far off, and in four salts with nearly degenerate d orbitals Fe's Mössbauer splittings were mostly 1.6 to 3 times too large."}, "notes": ["The gradients are for atoms at rest. Vzz is the tensor's principal value of largest size. A coupling is the size of eQVzz/h, for the isotope's tabulated quadrupole moment Q (Stone, IAEA, INDC(NDS)-0833, 2021). A site's number counts its element's sites in the structure's order.", "Spin–orbit coupling is left out, which can move the gradients at and beside Ce. In our tests it moved some heavy elements' by next to nothing, and Bi's in Bi₂Se₃ by over half.", "The gradients are those of the magnetic state, whose order, uneven filling of the orbitals or slight distortion can give a site a gradient or an asymmetry that the structure's symmetry forbids. Where it makes a site's atoms differ, the largest is given. An NQR line leaves out the hyperfine field of that order, which would split it.", "The remaining notes are on the crystal's structure and ground state.", "r²SCAN leaves the 4f electron of trivalent Ce at the Fermi level, which can make an insulator a metal. A partly filled 4f shell has several states in r²SCAN, and a calculation can end in one that is up to 0.1 eV per atom above the lowest.", "r²SCAN can choose the wrong magnetic order, or give one to a crystal that really has none."], "caution": "Some of these results are doubtful; see the notes after them.", "structure": {"cell": {"a": 10.128, "c": 6.079}, "sites": [["Ce", "6c", 0.1438, 0.3755, 0], ["Mn", "2a", 0, 0, 0.2903], ["Ga", "2b", "1/3", "2/3", 0.4186], ["S", "2b", "1/3", "2/3", 0.7872], ["S", "6c", 0.0923, 0.2356, 0.5495], ["S", "6c", 0.0974, 0.5788, 0.2696]], "relaxed_in": "r²SCAN", "starting_structure": "a calculated one from the Open Quantum Materials Database"}, "values": {"sites": {"Ce": {"Vzz_1e21_V_per_m2": null}, "Mn": {"Vzz_1e21_V_per_m2": -0.51, "asymmetry": 0.0, "isotope": "55Mn", "quadrupole_coupling_size_MHz": 4.06, "highest_NQR_line_MHz": 1.22}, "Ga": {"Vzz_1e21_V_per_m2": -0.78, "asymmetry": 0.0, "Vzz_axis": "along c (towards a neighbouring S)", "isotope": "69Ga", "quadrupole_coupling_size_MHz": 3.22, "highest_NQR_line_MHz": 1.61}, "S1": {"Vzz_1e21_V_per_m2": 7.84, "asymmetry": 0.0, "isotope": "33S", "quadrupole_coupling_size_MHz": 13.2, "highest_NQR_line_MHz": 6.58}, "S2": {"Vzz_1e21_V_per_m2": -2.42, "asymmetry": 0.42, "isotope": "33S", "quadrupole_coupling_size_MHz": 4.07, "highest_NQR_line_MHz": 2.09}, "S3": {"Vzz_1e21_V_per_m2": 7.54, "asymmetry": 0.06, "isotope": "33S", "quadrupole_coupling_size_MHz": 12.6, "highest_NQR_line_MHz": 6.33}}}, "ground_state": {"method": "r²SCAN", "program": "dft", "energy_above_hull_meV_per_atom": 0, "magnetic_order": "antiferromagnetic", "kind_of_order_is_decided_in_this_method": false}, "notes_on_the_results": {"notes": ["In 10²¹ V/m², Vzz comes out as −8.8 (asymmetry 0.94) at Ce. That isn't given as a value, since the f shell may be partly filled, and this calculation can't be relied on for which of its orbitals are filled.", "By Löwdin's projections, Ga's p orbital along the axis of Vzz holds 0.59 electrons, and the two across it 0.58 each on average. These counts move charge from anions to cations, so they compare only between sites with like neighbours, and to about 0.03 electron. In our tests an imbalance of under 0.2 electron followed the gradient poorly.", "Where the asymmetry is near 1, Vzz's sign and axis say little.", "The remaining notes are on the crystal's structure and ground state.", "The magnetic order is undecided, since the lowest states are too close to rank with confidence.", "Beside the open 4f shell of trivalent Ce, the gap in r²SCAN usually opens at the 4f levels, and one of this size was typically a third of HSE06's in our tests."]}, "run_times": {"this_property": ["r²SCAN single point with electric field gradients (24 atoms, 96 k-points, spin-polarised): 9.5 min on 16 vCPUs (AMD EPYC).", "r²SCAN single point (24 atoms, 96 k-points, spin-polarised): 10 min on 16 vCPUs (AMD EPYC).", "Together these used 5.3 vCPU-hours."]}}